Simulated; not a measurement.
{"formula": "IrAs2", "space_group": "P2_1/c", "property": "elastic stiffness", "method": {"name": "r²SCAN, from the stresses under strains of about 1% with the atoms relaxed, at 0 K", "program": "dft", "known_error": "In our tests of r²SCAN on semiconductors and insulators without moments, the bulk modulus was typically 6% from the measured one (167 crystals), and the shear modulus 4%, mostly too high (57)."}, "notes": ["The constants are the independent ones, in Voigt's notation, with x along a and y in the plane of a and b.", "The first three moduli are a polycrystal's, as Hill's means of Reuss's and Voigt's bounds, and they give the sound speeds and the Debye temperature. The hydrostatic bulk modulus is a single crystal's, in the limit of zero pressure. The minimum conductivity is Cahill's estimate of what vibrations alone would carry in the same solid fully disordered, at high temperature, and isn't the crystal's.", "An elastically stable crystal can still have unstable vibrations.", "The values leave out spin–orbit coupling."], "values": {"bulk_modulus_GPa": 168, "shear_modulus_GPa": 111, "young_modulus_GPa": 273, "poisson_ratio": 0.23, "elastically_stable": true, "elastic_constants_GPa": {"C11": 312, "C12": 80.6, "C13": 85.5, "C22": 393, "C23": 75.4, "C33": 332, "C44": 101, "C55": 93.8, "C66": 119, "C15": 13.6, "C25": -19.6, "C35": -29.9, "C46": -28.7}, "density_g_per_cm3": 10.7, "hydrostatic_bulk_modulus_GPa": 167, "bulk_modulus_bounds_GPa": [167, 169], "shear_modulus_bounds_GPa": [107, 116], "universal_anisotropy_index": 0.42, "bulk_over_shear_modulus": 1.51, "young_moduli_along_x_y_z_GPa": [274, 360, 291], "linear_compressibilities_along_x_y_z_per_TPa": [2.14, 1.73, 2.14], "longitudinal_sound_speed_km_per_s": 5.43, "transverse_sound_speed_km_per_s": 3.22, "mean_sound_speed_km_per_s": 3.57, "debye_temperature_K": 408, "minimum_lattice_thermal_conductivity_W_per_m_K": 0.97}, "measured": ["Measured: density 10.92 g/cm³ (arsenopyrite, 298 K).", "Measured: density 10.92 g/cm³ (iridarsenite).", "Measured: density 10.86 g/cm³ (300 K)."], "structure": {"cell": {"a": 6.09, "b": 6.097, "c": 6.189, "beta": 112.89}, "sites": [["Ir", "4e", 0.2275, 0.0004, 0.2085], ["As", "4e", 0.1616, 0.1291, 0.8161], ["As", "4e", 0.3456, 0.6256, 0.1265]], "relaxed_in": "r²SCAN", "starting_structure": "a measured one from the Crystallography Open Database"}, "ground_state": {"method": "r²SCAN", "program": "dft", "energy_above_hull_meV_per_atom": 0, "magnetic_order": "none"}, "notes_on_the_results": {"notes": ["The remaining notes are on the crystal's structure and ground state.", "At its size, the gap in r²SCAN is typically 20 to 40% too narrow, by our tests, and can be under half the real one."]}, "run_times": {"this_property": ["r²SCAN relaxation in a fixed cell for the elastic constants, 8 runs (12 atoms, 240 k-points): from 21 s to 2.6 min (both of those: 6 steps) on 16 vCPUs, summing to 7.0 min."]}}